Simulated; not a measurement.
{"formula": "Sc4Ni2Ir", "space_group": "R-3m", "property": "Mössbauer parameters", "of": {"nucleus": "193Ir"}, "method": {"name": "r²SCAN", "program": "dft", "known_error": "These runs use's own PAW data, which differ from the ground state's."}, "notes": ["Spin–orbit coupling is left out, which can move the gradients at and beside Ir. In our tests it moved some heavy elements' by next to nothing, and Bi's in Bi₂Se₃ by over half."], "values": {"sites": {"Ir": {"isomer_shift_mm_per_s": 2.01, "quadrupole_splitting_mm_per_s": 0.19, "Vzz_1e21_V_per_m2": 1.21, "asymmetry": 0, "Vzz_axis": "along c (towards a neighbouring Sc)"}}}, "structure": {"cell": {"a": 4.456, "c": 21.768}, "sites": [["Sc", "6c", 0, 0, 0.1262], ["Sc", "6c", 0, 0, 0.3782], ["Ni", "6c", 0, 0, 0.2537], ["Ir", "3a", 0, 0, 0]], "relaxed_in": "r²SCAN", "starting_structure": "a calculated one from the Alexandria database"}, "ground_state": {"method": "r²SCAN", "program": "dft", "energy_above_hull_meV_per_atom": 46, "magnetic_order": "none"}, "notes_on_the_results": {"notes": ["The parameters are for atoms at rest. Velocities are for the γ ray of 73 keV. The splitting has the sign of eQVzz, for the ground level's tabulated quadrupole moment Q of +751 mb (Stone, IAEA, INDC(NDS)-0833, 2021).", "By Löwdin's projections in the DFT code, Ir's d orbitals hold 8.14 electrons, and dxy + dx²−y² − (dxz + dyz)/2 − dz² is +0.03, with z along the axis of Vzz. These counts move charge from anions to cations, so they compare only between sites with like neighbours, and to about 0.03 electron. A positive imbalance makes Vzz more positive, but uneven p orbitals, which aren't counted, often outweigh it.", "The isomer shift is against Ir metal, from the density at the nucleus by a straight line that is fitted to the measured shifts of 7 sites. So few sites make the known error itself unsure, and five of them are complex ions, which we calculated in salts of our own choice."]}, "run_times": {"this_property": ["r²SCAN single point with electric field gradients (7 atoms, 2,916 k-points): 2.5 min on 4 vCPUs (Intel Xeon).", "r²SCAN single point with electric field gradients on a coarser k-mesh as a check (7 atoms, 1,372 k-points): 31 s on 4 vCPUs (Intel Xeon).", "r²SCAN single point (7 atoms, 864 k-points): 18 s on 4 vCPUs (Intel Xeon).", "Together these used 13 vCPU-minutes."]}}